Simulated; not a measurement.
{"material": "amorphous Al₄₅Y₂₄Si₁₉Hf₁₂ oxide", "nominal_atomic_percent": {"Al": 16.95, "Hf": 4.52, "O": 62.34, "Si": 7.16, "Y": 9.04}, "how_its_cells_were_made": "The learned potential PET-MAD-S 1.6 cooled 6 melts of about 100 atoms (starting temperature 3500 to 3900 K) at 76 to 86 K/ps, with its pressure corrected to DFT's, to 45% of their starting temperature, and then to 300 K in a few ps. VASP, in r²SCAN+rVV10 without spin, then relaxed each glass's atoms and volume at 0 K. Springs kept the hot anions from pairing. So fast a quench leaves more disorder than a real glass has, and the composition may really crystallise or unmix.", "cell": "Number 6 of 6. One cell's values scatter about the glass's.", "atoms_in_the_cell": {"Al": 17, "Hf": 4, "O": 61, "Si": 7, "Y": 9}, "structure": {"method": "A learned potential's quench, last relaxed in r²SCAN+rVV10 by our DFT code.", "cubic_cell_side_angstrom": 10.636, "positions_angstrom": {"Al": [[7.41, 7.53, 0.68], [3.86, 10.56, 4.35], [5.84, 2.15, 3.11], [10.41, 7.23, 1.38], [10.07, 10.5, 10.05], [10.22, 4.31, 2.64], [3.31, 4.35, 7.97], [5.69, 10.16, 0.94], [2.13, 9.93, 6.14], [5.11, 0.94, 8.94], [3.48, 3.15, 10.41], [9.5, 4.04, 7.93], [3.35, 7.02, 6.18], [3.62, 8.78, 8.61], [1.87, 5.49, 1.07], [5.11, 6.15, 9.91], [4.33, 4.86, 2.79]], "Hf": [[6.35, 3.52, 8.53], [4.47, 2.36, 5.96], [0.43, 9.6, 3.15], [2.52, 10.5, 0.32]], "O": [[2.59, 3.01, 8.91], [10.39, 8.75, 10.49], [9.28, 5.76, 8.16], [7.75, 2.28, 3.1], [1.41, 8.22, 1.92], [0.89, 6.48, 10.53], [8.89, 10.35, 8.71], [7.53, 8.28, 9.73], [2.21, 3.79, 0.94], [10.58, 6.22, 5.82], [4.88, 4.02, 7.19], [8.84, 7.87, 6.74], [8.76, 4.95, 3.42], [5.7, 1.61, 7.45], [3.42, 6.0, 1.71], [7.0, 7.97, 4.11], [2.29, 8.56, 9.74], [6.07, 0.47, 2.35], [6.01, 2.91, 4.79], [5.35, 6.08, 3.52], [0.52, 5.74, 2.24], [4.84, 7.58, 8.91], [4.98, 9.32, 3.83], [1.63, 0.28, 2.05], [9.58, 3.59, 1.19], [10.63, 3.62, 6.7], [0.74, 0.09, 6.78], [6.8, 9.45, 7.52], [7.95, 3.46, 7.36], [6.36, 10.61, 9.93], [2.68, 5.72, 7.12], [1.0, 0.47, 9.68], [2.68, 6.78, 4.6], [5.14, 7.15, 5.99], [9.84, 0.53, 2.96], [7.29, 5.89, 5.52], [2.94, 8.58, 6.97], [9.62, 8.26, 2.59], [5.47, 3.64, 2.12], [7.64, 10.33, 4.15], [4.13, 9.42, 1.05], [6.1, 6.34, 0.73], [10.05, 2.97, 9.23], [2.31, 9.68, 4.33], [10.36, 9.03, 4.94], [3.39, 1.58, 0.69], [2.63, 3.05, 6.39], [9.2, 1.08, 0.3], [3.58, 0.41, 6.03], [0.55, 3.35, 3.67], [3.8, 10.48, 9.02], [3.91, 4.9, 9.71], [6.44, 5.47, 8.92], [6.8, 8.9, 1.71], [7.67, 3.26, 10.26], [0.46, 7.67, 8.1], [3.24, 4.01, 3.82], [8.92, 1.49, 5.29], [5.1, 2.48, 9.78], [8.76, 6.49, 0.97], [4.17, 1.52, 3.76]], "Si": [[0.86, 7.85, 9.65], [7.4, 9.71, 8.97], [6.55, 9.46, 3.3], [8.57, 1.03, 3.76], [10.02, 6.84, 7.21], [9.16, 2.64, 10.57], [6.12, 6.71, 4.76]], "Y": [[3.35, 7.86, 2.82], [1.58, 4.67, 5.25], [9.23, 10.15, 6.38], [1.08, 2.01, 7.82], [2.26, 2.36, 2.62], [8.07, 3.6, 5.14], [9.15, 7.15, 4.4], [7.46, 4.62, 1.46], [6.85, 7.15, 7.6]]}}, "density": {"method": "The volume that VASP's r²SCAN+rVV10 gave after the learned potential's quench.", "known_error": "It was 4% from the measured density (root mean square) in 45 oxide glasses and dense films.", "g_per_cm3": 4.34}, "thermal_conductivity": {"method": "Calculated by the harmonic theory of Allen and Feldman, in r²SCAN+rVV10 without spin, by our plane-wave PAW DFT code. That relaxed the cell's atoms again at its volume, to 0.003 eV/Å, and found its force constants by perturbation theory, at 500 eV and Γ. They were interpolated to 4×4×4 wavevectors, with the long-ranged forces of the Born charges. A mode's diffusivity sums its couplings to the others by the heat flux, and we gave that sum's delta function a Gaussian's standard deviation of 1.4 meV, which is four spacings of the lower half of the modes. The modes have Bose–Einstein statistics, and the structure is frozen at every temperature. Anharmonicity, the long free paths of sound waves, any electrons' heat and a film's interfaces are left out.", "known_error": "It usually reads low, and it failed its check on films. For about 55 bulk oxide glasses at room temperature, it gave a median 0.8 of the measured value, and 0.65 to 1.1 for eight in ten. About a quarter of those were measured as diffusivities, which we multiplied by our own heat capacities. For 19 oxide and nitride films the median was 0.8 too, but that range was 0.5 to 1.6, and it predicted the changes between one laboratory's films no better than assuming none. In–Zn and In–Ga–Zn oxides read 0.45 to 0.75, and no oxide of Hf or Zr could be checked. Other temperatures are nearly unchecked, and the cold values can be much lower still, as Si₃N₄'s was at 100 K.", "at_300_k_w_per_m_k": 0.885, "along_x_y_and_z_at_300_k_w_per_m_k": [0.84, 0.971, 0.844], "by_temperature_w_per_m_k": {"100 K": 0.407, "150 K": 0.586, "200 K": 0.718, "250 K": 0.815, "300 K": 0.885, "400 K": 0.976, "500 K": 1.03, "600 K": 1.06}}, "dielectric_response": {"method": "Perturbation theory in r²SCAN+rVV10 by our DFT code, on a shifted 2×2×2 mesh, with the ions' part from the harmonic modes at Γ. One soft mode can dominate that part in a cell.", "known_error": "These weren't themselves checked against measurements. In 356 oxide cells both constants were a median 2% above those of a method in VASP, whose static constant erred by about 25% against measured oxides. That one was 1.6 to 1.8 times too high for five of nine films with much La or Zr, and only 0.4 to 0.6 of the four highest measured constants, those of Nb₂O₅, SrTa₂O₆, LaLuO₃ and a bismuth borate.", "electronic_dielectric_constant": 3.12, "static_dielectric_constant": 9.85, "mean_born_charges_e": {"Al": 2.75, "Hf": 4.48, "O": -1.97, "Si": 3.24, "Y": 3.66}}, "run_times": ["r²SCAN+rVV10 relaxation, perturbation theory with a field and Allen–Feldman sums in our DFT code (98 atoms): 521 s on 16 vCPUs (AMD EPYC)."]}